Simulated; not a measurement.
{"formula": "CaPt2", "space_group": "P6_3/mmc", "property": "relaxed structure and formation energy", "method": {"name": "r²SCAN", "program": "our DFT code", "known_error": "On alloys and other crystals with few anions or none in our tests, it missed measured formation enthalpies by 0.05 eV per atom and volumes by 1.5% on average. Its competing phases and elements may have used one too. Put on one zero, their energies agreed within 0.13 meV per atom in nine of ten, but about one magnetic run in fifty ended in another state."}, "notes": ["A learned potential took the relaxation's first steps, and DFT finished it. No distortion of lower symmetry was looked for, except any that an order of spins or orbitals brings, so the crystal may be unstable against one.", "The values with spin–orbit coupling rest on a further run, with no atom moved. All the others leave it out. In our tests on six compounds, our DFT code and VASP differed by 0.01 eV per atom on average in the coupling's effect on the formation energy.", "The hull is built from a list of measured and predicted phases of these elements, in the same method. Most of those were relaxed by a learned potential and then loosely by DFT, which in a few left the potential's cell as it was.", "In our tests the cohesive energies of 22 transition metals missed by 0.4 eV per atom on average, and a compound carries its elements' errors in proportion.", "The states at the Fermi level are averaged over about 0.1 eV.", "A label such as Pt1 counts that element's sites, in the structure's order.", "The formation energy is relative to fcc Ca and fcc Pt.", "A real form can lie above another if it is made at high pressure or temperature. DFT can also misrank two forms, as r²SCAN puts rutile above anatase, and hcp Co above bcc."], "structure": {"cell": {"a": 5.396, "c": 8.921}, "sites": [["Ca", "4f", "1/3", "2/3", 0.0651], ["Pt", "2a", 0, 0, 0], ["Pt", "6h", 0.8312, 0.6624, 0.25]], "relaxed_in": "r²SCAN", "before_relaxation": {"source": "a calculated one from the Materials Project", "space_group": "P6_3/mmc", "cell": {"a": 5.407, "c": 8.914}, "sites": [["Ca", "4f", "1/3", "2/3", 0.065], ["Pt", "2a", 0, 0, 0], ["Pt", "6h", 0.8311, 0.6622, 0.25]]}}, "values": {"formation_energy_eV_per_atom": -0.963, "energy_above_hull_meV_per_atom": 62, "cohesive_energy_eV_per_atom": 5.44, "band_gap_eV": 0.0, "states_at_fermi_level_per_eV_per_atom": 0.46, "unenhanced_sommerfeld_coefficient_mJ_per_K2_per_mol_of_atoms": 1.09, "density_g_per_cm3": 12.71, "volume_Å3_per_atom": 18.74, "magnetic_order": "none", "formation_energy_with_spin_orbit_eV_per_atom": -0.936, "band_gap_with_spin_orbit_eV": 0.0, "states_at_fermi_level_with_spin_orbit_per_eV_per_atom": 0.48, "dimensions_of_bonding": 3, "is_polar": false, "nearest_neighbours_Å": {"Pt–Pt": 2.66, "Ca–Pt": 3.16}, "neighbours": {"Ca": "12 Pt (6 at 3.16, 3 at 3.17 and 3 at 3.20 Å) and 4 Ca (1 at 3.30 and 3 at 3.32 Å)", "Pt1": "6 Pt at 2.73 Å and 6 Ca at 3.17 Å [icosahedron]", "Pt2": "6 Pt (2 at 2.66 and 4 at 2.73 Å) and 6 Ca (4 at 3.16 and 2 at 3.20 Å) [icosahedron]"}, "lowest_mixture_of_other_formulas": [{"formula": "Ca2Pt3", "space_group": "Immm", "share_of_atoms": 0.556, "formation_energy_eV_per_atom": -1.006, "structure_is_from": "Alexandria"}, {"formula": "CaPt3", "space_group": "R-3m", "share_of_atoms": 0.444, "formation_energy_eV_per_atom": -0.824, "structure_is_by_analogy": true}], "energy_above_that_mixture_meV_per_atom": -37}, "notes_on_the_results": {"notes": ["The crystal lies 62 meV per atom above another structure of this formula, one from the Materials Project in space group Fd-3m. That structure has a formation energy of −1.024 eV per atom and 18.7 Å³ per atom, and is listed with 6 atoms in its primitive cell. On its own mesh of k-points, that structure's gap is zero in r²SCAN. The Materials Project or the COD lists a sample in that space group.", "The relaxed crystal is itself among the listed phases, one from the Materials Project, and the Materials Project or the COD lists a sample in its space group.", "No lower state came from starting with parallel spins."]}, "run_times": {"relaxation_and_ground_state": ["Our DFT code, r²SCAN single point, 5 runs (12 atoms): from 10 s (196 k-points, light settings) to 22 s (486 k-points) on 4 vCPUs (AMD EPYC), summing to 75 s.", "Our DFT code, r²SCAN relaxation, 2 runs (12 atoms): 10 s (245 k-points, 5 steps) and 12 s (486 k-points, 4 steps) on 16 vCPUs (AMD EPYC).", "Our DFT code, r²SCAN single point with band energies (12 atoms, 320 k-points, bands at 95 k-points): 13 s on 16 vCPUs (AMD EPYC).", "Our DFT code, r²SCAN single point with density of states (12 atoms, 108 k-points, 864-point k-mesh for the density of states): 27 s on 4 vCPUs (AMD EPYC).", "Our DFT code, r²SCAN+SOC single point with density of states (12 atoms, 108 k-points, 864-point k-mesh for the density of states): 31 s on 16 vCPUs (AMD EPYC).", "Together these used 24 vCPU-minutes."]}}